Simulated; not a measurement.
{"subject": "AlAs with O on 3.12% of the As sites (6.8×10²⁰ cm⁻³)", "series": ["Dopants on 3.12% of the As sites of AlAs (6.8×10²⁰ cm⁻³)", "O on As in AlAs"], "host": {"name": "AlAs", "space_group": "F-43m", "conventional_vectors_ang": {"a": [5.679, 0.0, 0.0], "b": [0.0, 0.0, 5.679], "c": [0.0, -5.679, 0.0]}, "about": "Its lattice was relaxed beforehand in our DFT code, with r²SCAN.", "conduction_edge_at": "X", "valence_edge_at": "Γ"}, "cell": {"about": "One neutral dopant in a periodic cell with the undoped lattice, so the dopants form an ordered array, all of them substitutional, with no pairs, clusters or compensating defects. It doesn't show whether so much can be dissolved, or how much of it would be active in a real sample. In particular, one neutral dopant can't form a negative DX centre by taking another's electron.", "formula": "Al32As31O", "nearest_dopants_apart_ang": 11.4, "vectors_ang": [[11.357, 0.0, 0.0], [0.0, 11.357, 0.0], [0.0, 0.0, 11.357]]}, "structure": {"method": "r²SCAN in VASP 6.6.1 (our patched build), on a k-mesh of 3×3×3, through Γ, with our own optimiser. PBEsol first relaxed 6 starts with no symmetry in a cell of 64 atoms: the dopant on its site, with its neighbours moved out or in, with a bond broken in either of two ways, and shaken. r²SCAN then relaxed the lowest few there, each with the symmetry that it nearly had, and the best once more with no symmetry and a bond stretched. A form with less symmetry is taken only if it's lower by about 0.03 eV. In r²SCAN, a dopant whose valence differs from the replaced atom's began with a moment, and unless one is given lost it, or was lower without it. A hybrid's own relaxation, which wasn't run, might trap a carrier that this leaves free.", "site": "As site, beside 4 Al", "point_group": "3m", "keeps_the_site's_symmetry": false, "dopant's_move_ang": 0.71, "bonds_ang": ["Al 1.913", "Al 1.913", "Al 1.913", "Al 3.277"], "moment_bohr_magnetons": 1.0, "the_replaced_atom's_bonds_ang": ["Al 2.459", "Al 2.459", "Al 2.459", "Al 2.459"], "atoms_near_the_dopant_ang": ["O 0.000 0.000 0.000", "Al -0.859 0.859 1.478", "Al -0.859 -1.478 -0.859", "Al 1.478 0.859 -0.859", "Al 1.892 -1.892 1.892", "As 0.378 2.417 -2.416", "As -2.417 -0.378 -2.416", "As -2.417 2.417 0.378", "As 0.396 2.320 3.127", "As 0.396 -3.127 -2.320", "As 3.127 -0.396 -2.320", "As 3.127 2.320 0.396", "As -2.320 -0.396 3.127", "As -2.320 -3.127 0.396", "Al -1.031 1.031 -3.874", "Al -1.031 3.874 -1.030", "Al -3.874 1.031 -1.030"], "other_forms": [{"energy_over_it_eV": 0.54, "site": "As site, beside 4 Al", "point_group": "-43m", "keeps_the_site's_symmetry": true, "dopant's_move_ang": 0.0, "bonds_ang": ["Al 2.118", "Al 2.118", "Al 2.118", "Al 2.118"], "moment_bohr_magnetons": 0.78}]}, "lattice_strain": {"method": "r²SCAN in VASP 6.6.1 (our patched build): the doped cell's stress, less the undoped cell's and corrected for the plane waves' cutoff and the forces left on its atoms, over the host's stiffness. This is the strain that would free the cell, to first order, averaged over the dopant's orientations. It includes the free carriers' own effect. The bands below are at the undoped lattice, and the gap's further change is the undoped host's under this strain, in r²SCAN.", "known_error": "Against measured lattices, for 17 dopants in Si, Ge, diamond, GaAs, GaSb and two oxides, the median error in the strain over the dopants' density was 0.25 Å³, or 9%, with every sign right, which passed our check. In those oxides, Nb's in SrTiO₃ was 1% too large, and Sn's in In₂O₃ 37% too small. It has no layered host.", "mean_linear_strain_percent": -0.477, "linear_strain_over_the_dopants'_density_ang3": -6.99, "gap's_further_change_eV": -0.022}, "bands": {"method": "Each method is a self-consistent run in VASP 6.6.1 (our patched build) on the structure above, with a Gaussian smearing of 0.08 eV and no spin–orbit coupling. Our own script unfolds its orbitals by projecting them on the host's Bloch states. A doped cell's band edge is where most of the weight of the host's edge state has gone, so the dopant's own states may lie in the gap beyond it. Where the dopant splits degenerate states, an edge or valley is the mean of those that fold onto one k-point of the cell. Changes are from the same cell with no dopant, and an edge's own shift is against the mean potential at the cores of the host's atoms beyond the dopant's neighbours. A share on an atom is that of the weight within all the atoms' spheres. Carriers count as free where over half of their orbital (or 35%, if that gives a whole number of them) lies on the host's few states nearest the edge, or nearly all on its nearest dozen, and the edge itself holds some. Two filled orbitals that share one such state evenly count as one. The plane waves reach 430 eV, with the PAW files Al_GW, As_GW and O_GW. Levels are from the doped cell's valence edge, and their ranges are over the k-points that were run. The dopant's own are the states with over a quarter of their weight on it, within the energies that were looked at. For these levels, an edge that isn't well defined is taken as the undoped cell's, aligned by the potential at the cores, or, in a cell with no free carriers or partly filled band, as its lowest empty level, if that is higher.", "known_error": "Which of a dopant's carriers are bound, and its own levels, weren't checked against measurements, and one dopant in a cell can't be a mixture of charge states. Mo on 6.25% of In₂O₃'s In sites has no free electrons here in HSE06, though measured Mo-doped films have 2 to 5×10²⁰ cm⁻³. In our tests on F in ZnO and Al in Si, a cutoff of 620 eV with finer grids moved the meta-GGAs' change of gap, Fermi level and mass by at most 1%. For Al in 54 atoms of Si, a finer k-mesh moved HSE06's by 3%, 1% and under 1%. The array's shape matters. For 147 dopants in two shapes of cell, scaled to one concentration, r²SCAN's change of gap differed by a median of 0.012 eV (28% of it), and for one in ten by over 0.04 eV, or more than its own size.", "HSE06, a screened hybrid": {"k_mesh": "2×2×2, shifted off Γ", "spin": "It was started with a moment, and the array's moments are all parallel. An edge's level is the two spins' mean.", "outcome": "It gives no free carriers.", "moment_bohr_magnetons": {"cell": 1.0, "in_the_dopant's_sphere": 0.05, "in_its_neighbours'": 0.16}, "undoped_gap_eV": 2.086, "gap_change_eV": 0.089, "conduction_edge": {"shift_eV": 0.058, "weight_kept_percent": 89, "on_the_dopant_percent": 0.4, "split_in_the_minority_spin_between": [{"shift_eV": -0.488, "weight_percent": 8}, {"shift_eV": 0.024, "weight_percent": 65}, {"shift_eV": 0.203, "weight_percent": 24}], "minority_spin_over_majority_eV": 0.029}, "valence_edge": {"shift_eV": -0.03, "weight_kept_percent": 89, "on_the_dopant_percent": 0.5, "minority_spin_over_majority_eV": 0.013}, "gap_between_the_cell's_filled_and_empty_bands_at_the_k_points_run_eV": 0.527, "conduction_band_at_the_level_that_one_electron_for_each_dopant_would_reach": {"slope_over_the_undoped_band's": 0.87, "at_each_pair_of_k_points": [0.9, 0.85], "with_only_the_seven_nearest_put_down_to_the_array": 0.86, "with_the_array's_own_slowing": 0.83, "weight_kept_percent": 72, "on_the_dopant_percent": 1.5, "mostly_in_its_shell": "p", "on_the_replaced_atom_when_undoped_percent": 1.3}, "impurity_bands_in_the_gap": [{"spin": "majority", "range_at_its_few_k_points_eV": [0.78, 1.1], "on_the_dopant_percent": 11, "on_its_neighbours_percent": 35, "can_hold_electrons": 1}, {"spin": "minority", "range_at_its_few_k_points_eV": [1.63, 2.17], "on_the_dopant_percent": 10, "on_its_neighbours_percent": 31, "can_hold_electrons": 1}], "energies_looked_at_eV": [-1.2, 4.1], "notes": ["The cell's own gap is narrower than that between these edges, since other states lie between them.", "Its k-mesh is too coarse to give a wide band's mean level or filling, and may part one such band into several entries."]}, "r²SCAN, a meta-GGA": {"k_mesh": "6×6×6, shifted off Γ", "spin": "It was started with a moment, and the array's moments are all parallel. An edge's level is the two spins' mean.", "outcome": "It gives no free carriers.", "moment_bohr_magnetons": {"cell": 1.0, "in_the_dopant's_sphere": 0.05, "in_its_neighbours'": 0.17}, "undoped_gap_eV": 1.807, "gap_change_eV": 0.086, "conduction_edge": {"shift_eV": 0.057, "weight_kept_percent": 89, "on_the_dopant_percent": 0.5, "split_in_the_minority_spin_between": [{"shift_eV": -0.474, "weight_percent": 8}, {"shift_eV": 0.018, "weight_percent": 65}, {"shift_eV": 0.211, "weight_percent": 24}], "minority_spin_over_majority_eV": 0.027}, "valence_edge": {"shift_eV": -0.029, "weight_kept_percent": 89, "on_the_dopant_percent": 0.6, "minority_spin_over_majority_eV": 0.012}, "gap_between_the_cell's_filled_and_empty_bands_at_the_k_points_run_eV": 0.346, "conduction_band_at_the_level_that_one_electron_for_each_dopant_would_reach": {"slope_over_the_undoped_band's": 0.86, "at_each_pair_of_k_points": [0.89, 0.83], "with_only_the_seven_nearest_put_down_to_the_array": 0.85, "with_the_array's_own_slowing": 0.81, "weight_kept_percent": 70, "on_the_dopant_percent": 1.7, "mostly_in_its_shell": "p", "on_the_replaced_atom_when_undoped_percent": 1.3}, "impurity_bands_in_the_gap": [{"spin": "majority", "mean_eV": 0.95, "range_eV": [0.7, 1.02], "filled_percent": 100, "on_the_dopant_percent": 12, "on_its_neighbours_percent": 35, "can_hold_electrons": 1}, {"spin": "minority", "mean_eV": 1.81, "range_eV": [1.36, 1.93], "filled_percent": 0, "on_the_dopant_percent": 11, "on_its_neighbours_percent": 30, "can_hold_electrons": 1}], "energies_looked_at_eV": [-1.2, 3.3], "notes": ["The cell's own gap is narrower than that between these edges, since other states lie between them."]}, "TASK, a meta-GGA made for band gaps": {"k_mesh": "6×6×6, shifted off Γ", "spin": "It was started with a moment, and the array's moments are all parallel. An edge's level is the two spins' mean.", "outcome": "It gives no free carriers.", "moment_bohr_magnetons": {"cell": 1.0, "in_the_dopant's_sphere": 0.04, "in_its_neighbours'": 0.22}, "undoped_gap_eV": 2.452, "conduction_edge": {"note": "It isn't well defined, since the dopant spreads its weight over levels that lie well apart.", "split_in_the_minority_spin_between": [{"shift_eV": -0.266, "weight_percent": 16}, {"shift_eV": 0.031, "weight_percent": 65}, {"shift_eV": 0.344, "weight_percent": 16}]}, "valence_edge": {"shift_eV": -0.025, "weight_kept_percent": 90, "on_the_dopant_percent": 0.5, "minority_spin_over_majority_eV": 0.014}, "gap_between_the_cell's_filled_and_empty_bands_at_the_k_points_run_eV": 1.017, "impurity_bands_in_the_gap": [{"spin": "majority", "mean_eV": 1.15, "range_eV": [0.98, 1.19], "filled_percent": 100, "on_the_dopant_percent": 12, "on_its_neighbours_percent": 36, "can_hold_electrons": 1}], "energies_looked_at_eV": [-1.2, 4.1]}, "LAK, a meta-GGA made for gaps and bonding": {"k_mesh": "6×6×6, shifted off Γ", "spin": "It was started with a moment, and the array's moments are all parallel. An edge's level is the two spins' mean.", "outcome": "It gives no free carriers.", "moment_bohr_magnetons": {"cell": 1.0, "in_the_dopant's_sphere": 0.06, "in_its_neighbours'": 0.18}, "undoped_gap_eV": 2.167, "gap_change_eV": 0.076, "conduction_edge": {"shift_eV": 0.051, "weight_kept_percent": 89, "on_the_dopant_percent": 0.4, "split_in_the_minority_spin_between": [{"shift_eV": -0.481, "weight_percent": 8}, {"shift_eV": 0.02, "weight_percent": 65}, {"shift_eV": 0.206, "weight_percent": 24}], "minority_spin_over_majority_eV": 0.04}, "valence_edge": {"shift_eV": -0.025, "weight_kept_percent": 89, "on_the_dopant_percent": 0.6, "minority_spin_over_majority_eV": 0.012}, "gap_between_the_cell's_filled_and_empty_bands_at_the_k_points_run_eV": 0.642, "impurity_bands_in_the_gap": [{"spin": "majority", "mean_eV": 1.01, "range_eV": [0.82, 1.07], "filled_percent": 100, "on_the_dopant_percent": 12, "on_its_neighbours_percent": 37, "can_hold_electrons": 1}, {"spin": "minority", "mean_eV": 2.12, "range_eV": [1.71, 2.24], "filled_percent": 0, "on_the_dopant_percent": 11, "on_its_neighbours_percent": 32, "can_hold_electrons": 1}], "energies_looked_at_eV": [-1.2, 3.6], "notes": ["The cell's own gap is narrower than that between these edges, since other states lie between them."]}, "agreement": "The methods agree on the number of free carriers. At the undoped lattice the gap widens in HSE06, r²SCAN and LAK."}, "run_times": ["PBEsol relaxation of a doped cell in VASP, 6 runs (64 atoms): 218 to 517 s each on 8 vCPUs (Intel Xeon).", "r²SCAN relaxation of a doped cell in VASP, 3 runs (64 atoms): 399 to 4,255 s each on 32 vCPUs (AMD EPYC, Intel Xeon).", "r²SCAN stress of the doped cell in VASP (64 atoms): 3,137 s on 32 vCPUs (Intel Xeon).", "r²SCAN stress of the undoped cell in VASP (64 atoms): 342 s on 32 vCPUs (AMD EPYC).", "r²SCAN bands of the doped cell in VASP (64 atoms): 1,514 s on 32 vCPUs (AMD EPYC).", "r²SCAN bands of the undoped cell in VASP (64 atoms): 396 s on 32 vCPUs (AMD EPYC).", "TASK bands of the doped cell in VASP (64 atoms): 1,461 s on 32 vCPUs (Intel Xeon).", "TASK bands of the undoped cell in VASP (64 atoms): 392 s on 32 vCPUs (Intel Xeon).", "LAK bands of the doped cell in VASP (64 atoms): 1,495 s on 32 vCPUs (AMD EPYC).", "LAK bands of the undoped cell in VASP (64 atoms): 369 s on 32 vCPUs (AMD EPYC).", "HSE06 bands of the doped cell in VASP (64 atoms): 2,701 s on 32 vCPUs (AMD EPYC).", "HSE06 bands of the undoped cell in VASP (64 atoms): 956 s on 32 vCPUs (AMD EPYC)."]}